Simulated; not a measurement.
{"formula": "FeGa3", "space_group": "P4_2/mnm", "property": "the gap and the moments in a hybrid functional", "method": {"name": "a hybrid functional, starting from the crystal as relaxed in r²SCAN", "program": "dft", "settings": {"hybrid": "B3LYP"}, "run_in": "B3LYP", "as_run": ["The DFT code calculated the crystal as relaxed in r²SCAN, with no atom moved, in B3LYP, which has 20% exact exchange at every range, with parameters fitted to molecules."], "in_general": "Bands and any moments are made self-consistent in the hybrid from the ground state's magnetic order, with atoms held and without spin–orbit coupling. The less a crystal screens, the more exact exchange it needs. In our tests against 125 nonmagnetic solids' measured gaps, HSE06 was mostly nearer where PBE0 gave under 5 eV, which averaged 0.5 too wide. PBE0 was nearer above. Beyond 6.5 eV both fell short. The DFT code gives the levels and the moments, and our own scripts find the band edges among them."}, "notes": ["The DFT code calculated the crystal as relaxed in r²SCAN, with no atom moved, in B3LYP, which has 20% exact exchange at every range, with parameters fitted to molecules."], "values": {"band_gap_by_B3LYP_in_eV": 1.43}, "structure": {"cell": {"a": 6.185, "c": 6.495}, "sites": [["Fe", "4f", 0.157, 0.157, 0], ["Ga", "4c", 0, 0.5, 0], ["Ga", "8j", 0.3447, 0.3447, 0.2637]], "relaxed_in": "r²SCAN", "starting_structure": "a measured one from the Crystallography Open Database"}, "notes_on_the_results": {"notes": ["Band gap (B3LYP): 1.43 eV, indirect, from A to a point near k = (0, 0, 0.39). The least direct gap is 1.93 eV, at a point near k = (0.33, 0.33, 0.33). r²SCAN's own gap is 0.61 eV, and its least direct gap is 0.89 eV. Here k is in the reciprocal axes of the conventional cell."]}, "run_times": {"this_calculation": ["B3LYP single point (16 atoms, 54 k-points): 55 s on 16 vCPUs (Intel Xeon).", "B3LYP single point with band energies (16 atoms, 54 k-points, bands at 6 k-points): 3.5 min on 16 vCPUs (Intel Xeon).", "Together these used 71 vCPU-minutes."]}}